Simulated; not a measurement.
{"formula": "Si", "space_group": "Cmcm", "property": "point defect", "of": {"defect": "Al on Si's site", "site": ["Si", "8f", 0, 0.4287, 0.1573]}, "method": {"name": "HSE06 supercell at one k-point, with the atoms held where r²SCAN left them after a search in PBEsol, and corrected for its size", "program": "VASP 6.6.1, with our DFT code for the band gap and the permittivities, and pydefect 0.10.1 for the correction", "known_error": "Only two deep acceptors' levels were checked, which were 0.06 and 0.13 eV deeper than measured."}, "notes": ["Only the nearest neighbours are listed, so longer bonds may be left out.", "A shallow level's depth isn't the hybrid's own, since the model takes its mass and permittivity from the study in r²SCAN."], "caution": "The crystal's structure or ground state is in some doubt; see the notes after the results.", "values": {"host_band_gap_eV": 1.03, "stable_charges": [0, -1], "transition_levels": [{"charges": "0/-1", "above_valence_band_eV": 0.03, "below_conduction_band_eV": 1.0, "kind": "shallow acceptor"}]}, "measured": ["Measured on Si (Fd-3m): defect level above the valence band 0.069 eV (for Al, acceptor, optical ionization).", "Measured on Si (Fd-3m): defect level above the valence band 0.068 eV (for Al, acceptor ionization energy).", "Measured on Si (Fd-3m): defect level above the valence band 67 meV (single crystal, for Al, shallow acceptor).", "Measured on Si (Fd-3m): defect level above the valence band 0.072 eV (for Al, acceptor).", "Measured on Si (Fd-3m): defect level above the valence band 70.42 meV (for Al, acceptor)."], "structure": {"cell": {"a": 3.83, "b": 10.719, "c": 12.685}, "sites": [["Si", "8f", 0, 0.0287, 0.0906], ["Si", "8f", 0, 0.2427, 0.0549], ["Si", "8f", 0, 0.4287, 0.1573]], "relaxed_in": "r²SCAN", "starting_structure": "a calculated one from the Materials Project"}, "ground_state": {"method": "r²SCAN", "program": "our DFT code", "energy_above_hull_meV_per_atom": 110, "magnetic_order": "none"}, "notes_on_the_results": {"notes": ["Charges from +1 to −1 were calculated, in a supercell of 60 atoms whose images lie 10.7 Å apart. There, at one mean-value k-point, away from Γ, VASP relaxed eight defect structures with PBEsol, and then, with r²SCAN, the best at each charge that the defect held. A relaxation stops, often at its first step in the second functional, once it is predicted to gain under 4 meV more in the first or 8 meV in the second, and that gain is counted. One that runs out of steps may have up to 50 meV left. The size correction (after Kumagai and Oba) uses a static permittivity of 10.4 to 12.9 by axis. Of three sites it is on the one that is lowest at a charge of −1, by 0.05 and 0.12 eV in PBEsol. Its other charges were started only there, and on another site its levels may differ.", "VASP then ran HSE06 on two of the defect's structures and on the perfect cell, with the atoms held. Those are the states that were stable in r²SCAN or might become so, and the hybrid hasn't tested any other charge. The valence-band top is the perfect cell's highest level, moved by r²SCAN's step from its k-point to the true top, and the gap of 1.0 eV is HSE06's by our DFT code.", "As the Fermi level rises through the gap, the defect's charge goes from 0 to −1. (0/−1) is shallow: no deeper state of its hole was found, and a hydrogen-like model with a calculated band mass of 0.31 free-electron masses binds it by roughly 0.032 eV. No positive state was found to be stable in the gap.", "Counting from the valence-band top, the study from r²SCAN's energies, in the same gap, has (0/−1) shallow, about 0.032 eV from the valence-band top by a hydrogen-like model.", "At a charge of −1, it has 4 Si at 2.39 to 2.43 Å, where Si had 4 Si at 2.35 to 2.38 Å.", "The remaining notes are on the crystal's structure and ground state.", "Another structure of this formula, a measured one (COD 4104917) in space group Fd-3m, lies 110 meV per atom below the crystal.", "At its size, the gap in r²SCAN is typically 20 to 40% too narrow, by our tests, and can be under half the real one."]}, "run_times": {"this_property": ["Our DFT code, r²SCAN single point (12 atoms, 40 k-points): 6 s on 4 vCPUs (AMD EPYC).", "Our DFT code, HSE06 single point with band energies (12 atoms, 96 k-points, bands at 2 k-points): 2.2 min on 16 vCPUs (AMD EPYC).", "Our DFT code, r²SCAN single point with band energies (12 atoms, 96 k-points, bands at 4 k-points): 9 s on 4 vCPUs (AMD EPYC).", "Our DFT code, r²SCAN DFPT Γ-point phonons, permittivity and Born charges with their ground state (12 atoms, 180 k-points, 640-point k-mesh for the density and further k-points of its own for the field's response): 2.1 min on 16 vCPUs (AMD EPYC).", "pydefect, finite-size charge corrections, 9 runs: 2 s each on 4 vCPUs (Intel Xeon), summing to 18 s.", "Its runs, timed or not, include those on the perfect crystal, and the semilocal search for the defect's structures."]}}